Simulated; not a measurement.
{"formula": "YMgGa", "space_group": "P-62m", "property": "relaxed structure and formation energy", "method": {"name": "r²SCAN", "program": "dft", "known_error": "On alloys and other crystals with few anions or none in our tests, it missed measured formation enthalpies by 0.05 eV per atom and volumes by 1.5% on average."}, "notes": ["A learned potential took the relaxation's first steps, and DFT finished it. No distortion of lower symmetry was looked for, except any that an order of spins or orbitals brings, so the crystal may be unstable against one.", "The hull is built from a list of measured and predicted phases of these elements, in the same method. Most of those were relaxed by a learned potential and then loosely by DFT, which in a few left the potential's cell as it was.", "In our tests the cohesive energies of 22 transition metals missed by 0.4 eV per atom on average, and a compound carries its elements' errors in proportion.", "The states at the Fermi level are averaged over about 0.1 eV.", "A label such as Ga1 counts that element's sites, in the structure's order."], "structure": {"cell": {"a": 7.268, "c": 4.424}, "sites": [["Y", "3f", 0.4259, 0, 0], ["Mg", "3g", 0.7569, 0, 0.5], ["Ga", "1a", 0, 0, 0], ["Ga", "2d", "1/3", "2/3", 0.5]], "relaxed_in": "r²SCAN", "before_relaxation": {"source": "a measured one from the Crystallography Open Database", "space_group": "P-62m", "cell": {"a": 7.269, "c": 4.42}, "sites": [["Y", "3f", 0.4269, 0, 0], ["Mg", "3g", 0.7557, 0, 0.5], ["Ga", "1a", 0, 0, 0], ["Ga", "2d", "1/3", "2/3", 0.5]]}}, "values": {"formation_energy_eV_per_atom": -0.58, "energy_above_hull_meV_per_atom": 0, "cohesive_energy_eV_per_atom": 3.47, "band_gap_eV": 0.0, "states_at_fermi_level_per_eV_per_atom": 0.11, "unenhanced_sommerfeld_coefficient_mJ_per_K2_per_mol_of_atoms": 0.25, "density_g_per_cm3": 4.5, "volume_Å3_per_atom": 22.49, "magnetic_order": "none", "dimensions_of_bonding": 3, "is_polar": false, "nearest_neighbours_Å": {"Mg–Ga": 2.81, "Y–Ga": 3.1}, "neighbours": {"Y": "5 Ga at 3.10 Å, 6 Mg (2 at 3.27 and 4 at 3.48 Å) and 4 Y at 3.75 Å", "Mg": "4 Ga (2 at 2.81 and 2 at 2.83 Å), 2 Mg at 3.06 Å and 6 Y (2 at 3.27 and 4 at 3.48 Å)", "Ga1": "6 Mg at 2.83 Å and 3 Y at 3.10 Å", "Ga2": "3 Mg at 2.81 Å and 6 Y at 3.10 Å"}, "lowest_mixture_of_other_formulas": [{"formula": "Y2MgGa2", "space_group": "P4/mbm", "share_of_atoms": 0.833, "formation_energy_eV_per_atom": -0.636, "structure_is_from": "the Materials Project"}, {"formula": "Mg", "share_of_atoms": 0.167}], "energy_above_that_mixture_meV_per_atom": -50}, "measured": ["Measured at an unlisted temperature: a = 7.269 Å and c = 4.420 Å (Sahlberg et al., Acta Crystallographica E, 2007; COD 2216819). The relaxed volume is 0.1% larger. In the measured cell, the relaxed fractional coordinates put every atom within 0.01 Å of its measured place.", "Measured: volume 22.47 Å³/atom (293 K, diffraction)."], "notes_on_the_results": {"notes": ["The formation energy is relative to hcp Y (ferromagnetic in r²SCAN, unlike the real metal; the moments lower it by about 40 meV per atom), hcp Mg and α-Ga.", "Learned potentials relaxed some other structures of this formula and put them higher, and DFT didn't calculate them. The nearest is in space group P6_3/mmc, and is estimated to lie about 75 meV per atom higher.", "The relaxed crystal is itself among the listed phases, one from the Materials Project, and the Materials Project or the COD lists a sample in its space group.", "No lower state came from starting with parallel spins.", "It has no gap, as the valence and conduction bands overlap, by at least 0.49 eV."]}, "run_times": {"relaxation_and_ground_state": ["r²SCAN single point, 5 runs (9 atoms): from 5 s (200 k-points, light settings) to 60 s (200 k-points, spin-polarised, light settings) on 4 vCPUs, summing to 2.4 min.", "r²SCAN relaxation (9 atoms, 225 k-points, 5 steps): 61 s on 4 vCPUs (Intel Xeon).", "r²SCAN single point with band energies, 2 runs (9 atoms, 324 k-points): 8 s (bands at 116 k-points) and 15 s (bands at 307 k-points) on 16 vCPUs (AMD EPYC).", "r²SCAN single point with band energies, 2 runs (9 atoms, 324 k-points): 11 s (bands at 21 k-points) and 12 s (bands at 14 k-points) on 4 vCPUs (AMD EPYC).", "Together these used 21 vCPU-minutes."]}}